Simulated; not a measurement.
{"formula": "ScRh3Al2", "space_group": "P4/mmm", "property": "relaxed structure and formation energy", "method": {"name": "r²SCAN", "program": "dft", "known_error": "On alloys and other crystals with few anions or none in our tests, it missed measured formation enthalpies by 0.05 eV per atom and volumes by 1.5% on average. Its competing phases and elements may have used any of our builds. Put on one zero, their energies agreed within 0.13 meV per atom in nine of ten, but about one magnetic run in fifty ended in another state."}, "notes": ["A learned potential took the relaxation's first steps, and DFT finished it. No distortion of lower symmetry was looked for, except any that an order of spins or orbitals brings, so the crystal may be unstable against one.", "The hull is built from a list of measured and predicted phases of these elements, in the same method. Most of those were relaxed by a learned potential and then loosely by DFT, which in a few left the potential's cell as it was.", "In our tests the cohesive energies of 22 transition metals missed by 0.4 eV per atom on average, and a compound carries its elements' errors in proportion.", "The states at the Fermi level are averaged over about 0.1 eV.", "A label such as Rh1 counts that element's sites, in the structure's order.", "The formation energy is relative to hcp Sc (ferromagnetic in r²SCAN, unlike the real metal; the moments lower that metal by about 40 meV per Sc atom), fcc Rh and fcc Al."], "caution": "Some of these results are doubtful; see the notes after them.", "structure": {"cell": {"a": 3.056, "c": 9.178}, "sites": [["Sc", "1a", 0, 0, 0], ["Rh", "1d", 0.5, 0.5, 0.5], ["Rh", "2h", 0.5, 0.5, 0.1817], ["Al", "2g", 0, 0, 0.3386]], "relaxed_in": "r²SCAN", "before_relaxation": {"source": "a calculated one from the Alexandria database", "space_group": "P4/mmm", "cell": {"a": 3.085, "c": 9.218}, "sites": [["Sc", "1a", 0, 0, 0], ["Rh", "1d", 0.5, 0.5, 0.5], ["Rh", "2h", 0.5, 0.5, 0.1817], ["Al", "2g", 0, 0, 0.339]]}}, "values": {"formation_energy_eV_per_atom": -1.11, "energy_above_hull_meV_per_atom": 52, "cohesive_energy_eV_per_atom": 5.7, "band_gap_eV": 0.0, "states_at_fermi_level_per_eV_per_atom": 0.27, "unenhanced_sommerfeld_coefficient_mJ_per_K2_per_mol_of_atoms": 0.63, "density_g_per_cm3": 7.9, "volume_Å3_per_atom": 14.29, "magnetic_order": "none", "dimensions_of_bonding": 3, "is_polar": false, "nearest_neighbours_Å": {"Rh–Al": 2.6, "Sc–Rh": 2.73}, "neighbours": {"Sc": "8 Rh at 2.73 Å, 4 Sc at 3.06 Å and 2 Al at 3.11 Å", "Rh1": "8 Al at 2.62 Å and 6 Rh (2 at 2.92 and 4 at 3.06 Å)", "Rh2": "4 Al at 2.60 Å, 4 Sc at 2.73 Å and 5 Rh (1 at 2.92 and 4 at 3.06 Å)", "Al": "8 Rh (4 at 2.60 and 4 at 2.62 Å), 5 Al (1 at 2.96 and 4 at 3.06 Å) and 1 Sc at 3.11 Å"}, "lowest_mixture_of_other_formulas": [{"formula": "ScRh2Al", "space_group": "Fm-3m", "share_of_atoms": 0.667, "formation_energy_eV_per_atom": -1.161, "structure_is_from": "the Materials Project"}, {"formula": "RhAl", "space_group": "Pm-3m", "share_of_atoms": 0.333, "formation_energy_eV_per_atom": -1.167, "structure_is_from": "the Materials Project"}], "energy_above_that_mixture_meV_per_atom": 52}, "notes_on_the_results": {"notes": ["Another structure of this formula, one from Alexandria in space group P-3m1, lies 47 meV per atom below the crystal. That structure has a formation energy of −1.157 eV per atom and 14.3 Å³ per atom, and is listed with 12 atoms in its primitive cell. On its own mesh of k-points, that structure's gap is zero in r²SCAN.", "No lower state came from starting with parallel or opposed spins.", "Its electrons could fill whole bands, but these overlap the next by at least 1.01 eV."]}, "run_times": {"relaxation_and_ground_state": ["The learned potential PET-MAD, first guess at the structure, which DFT may not use (6 atoms): 12 s on 4 vCPUs (AMD EPYC).", "r²SCAN single point, 12 runs: from 6 s (6 atoms, 384 k-points, light settings) to 20 s (12 atoms, 200 k-points, spin-polarised, light settings) on 4 vCPUs (Intel Xeon), summing to 2.5 min.", "r²SCAN relaxation (6 atoms, 432 k-points, 5 steps): 18 s on 4 vCPUs (Intel Xeon).", "r²SCAN single point with band energies (6 atoms, 486 k-points, bands at 234 k-points): 24 s on 4 vCPUs (Intel Xeon).", "Together these used 14 vCPU-minutes."]}}